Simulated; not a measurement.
{"formula": "Ag2CuAuO4", "space_group": "Immm", "property": "relaxed structure and formation energy", "method": {"name": "r²SCAN+rVV10", "program": "our DFT code", "known_error": "On layered crystals in our tests, it missed measured formation enthalpies by 0.08 eV per atom and volumes by 1.9% on average. Its competing phases and elements may have used any of our builds. Put on one zero, their energies agreed within 0.13 meV per atom in nine of ten, but about one magnetic run in fifty ended in another state."}, "notes": ["A learned potential took the relaxation's first steps, and DFT finished it. No distortion of lower symmetry was looked for, except any that an order of spins or orbitals brings, so the crystal may be unstable against one.", "The values with spin–orbit coupling rest on a further run, with no atom moved. All the others leave it out. In our tests on six compounds, our DFT code and VASP differed by 0.01 eV per atom on average in the coupling's effect on the formation energy.", "The hull is built from a list of measured and predicted phases of these elements, in the same method. Most of those were relaxed by a learned potential and then loosely by DFT, which in a few left the potential's cell as it was.", "In our tests the cohesive energies of 22 transition metals missed by 0.4 eV per atom on average, and a compound carries its elements' errors in proportion.", "The formation energy is relative to fcc Ag, fcc Cu, fcc Au and O₂ molecules.", "Our list of phases has no other structure of this formula, so none was compared.", "r²SCAN binds monovalent Cu in oxides too weakly against divalent Cu and the metal, by about 0.1 eV for each Cu atom in our test against measurement. So it makes Cu₂O unstable against CuO and Cu, though the real one is stable.", "r²SCAN+rVV10 puts Cu's and Ag's filled d levels too high, so such a compound's gap is typically 0.8 to 1.5 eV too narrow, and can close."], "caution": "Some of these results are doubtful; see the notes after them.", "values": {"formation_energy_eV_per_atom": -0.277, "energy_above_hull_meV_per_atom": 118, "cohesive_energy_eV_per_atom": 3.49, "band_gap_eV": 0.0, "states_at_fermi_level_per_eV_per_atom": 0.07, "unenhanced_sommerfeld_coefficient_mJ_per_K2_per_mol_of_atoms": 0.18, "density_g_per_cm3": 8.04, "volume_Å3_per_atom": 13.95, "magnetic_order": "none", "formation_energy_with_spin_orbit_eV_per_atom": -0.289, "band_gap_with_spin_orbit_eV": 0.0, "states_at_fermi_level_with_spin_orbit_per_eV_per_atom": 0.09, "dimensions_of_bonding": 2, "is_polar": false, "nearest_neighbours_Å": {"Cu–O": 1.82, "Au–O": 1.99, "Ag–O": 2.06}, "neighbours": {"Ag": "2 O at 2.06 Å (175° apart) and 2 Ag at 2.87 and 2.96 Å", "Cu": "4 O at 1.82 Å [CuO₄ square, angles 85 to 95°]", "Au": "4 O at 1.99 Å [AuO₄ square, angles 76 to 104°]", "O": "1 Cu at 1.82 Å, 1 Au at 1.99 Å and 1 Ag at 2.06 Å"}, "shortest_distances_of_other_pairs_Å": {"Cu–Au": 2.91, "Ag–Au": 3.25, "Ag–Cu": 3.26}, "lowest_mixture_of_other_formulas": [{"formula": "AgAuO2", "space_group": "P2_1/c", "share_of_atoms": 0.5, "formation_energy_eV_per_atom": -0.242, "structure_is_from": "the Materials Project"}, {"formula": "AgCuO2", "space_group": "P6_3/mmc", "share_of_atoms": 0.5, "formation_energy_eV_per_atom": -0.548}], "energy_above_that_mixture_meV_per_atom": 118}, "structure": {"cell": {"a": 5.824, "b": 5.822, "c": 6.581}, "sites": [["Ag", "4e", 0.2463, 0, 0], ["Cu", "2c", 0.5, 0.5, 0], ["Au", "2d", 0.5, 0, 0.5], ["O", "8m", 0.2313, 0, 0.3132]], "relaxed_in": "r²SCAN+rVV10", "before_relaxation": {"source": "a calculated one from the Alexandria database", "space_group": "Immm", "cell": {"a": 5.943, "b": 6.508, "c": 6.638}, "sites": [["Ag", "4e", 0.2456, 0, 0], ["Cu", "2c", 0.5, 0.5, 0], ["Au", "2d", 0.5, 0, 0.5], ["O", "8m", 0.2328, 0, 0.3123]]}}, "notes_on_the_results": {"notes": ["The states at the Fermi level are averaged over about 0.1 eV. Its bands overlap so little that this average may be what gives it most of them, so they and the Sommerfeld coefficient are only rough.", "In a separate calculation of its elastic constants at 0 K, a strain lowered the structure's energy, so it came out mechanically unstable. These values are for it undistorted.", "Through its 4 O, Cu shares edges with 2 Au. Through its 4 O, Au shares edges with 2 Cu. That count leaves out Ag.", "The strongest bonds, judged by their lengths, form layers, and the shortest contact between those is O–O at 3.04 Å. The longer bonds between the layers, of which the shortest is Ag–O at 3.16 Å, would make it count as three-dimensional if all were about 0.1 Å shorter, so calling it layered says little about how firmly the layers hold.", "The AgCuO₂ in the mixture lies 32 meV per atom below a measured form, which is in space group C2/m (COD 1509290).", "No lower state came from starting with parallel or opposed spins.", "Any gap is under 0.05 eV, as the valence and conduction bands touch or nearly do.", "With spin–orbit coupling it has no gap, as the valence and conduction bands overlap by at least 0.04 eV. Without it there is none, as they overlap by at least 0.02 eV. The two overlaps come from different k-points, so a change in them needn't all be the coupling's."]}, "run_times": {"relaxation_and_ground_state": ["The learned potential PET-MAD, first guess at the structure, which DFT may not use (8 atoms): 12 s on 4 vCPUs (AMD EPYC).", "Our DFT code, r²SCAN+rVV10 single point, 11 runs (8 atoms): from 9 s (192 k-points, light settings) to 21 s (192 k-points, spin-polarised, light settings) on 4 vCPUs (Intel Xeon), summing to 2.6 min.", "Our DFT code, r²SCAN+rVV10 single point, 7 runs: from 4 s (8 atoms, 864 k-points) to 17 s (16 atoms, 96 k-points, spin-polarised, light settings) on 16 vCPUs, summing to 75 s.", "Our DFT code, r²SCAN+rVV10 relaxation (8 atoms, 7×7×7 k-mesh, 8 steps): 12 s on 16 vCPUs (Intel Xeon).", "Our DFT code, r²SCAN+rVV10 single point with band energies, 2 runs (8 atoms, 432 k-points): 18 s (bands at 326 k-points) and 22 s (bands at 1,029 k-points) on 16 vCPUs (Intel Xeon).", "Our DFT code, r²SCAN+rVV10 single point with band energies, 2 runs (8 atoms, 432 k-points): 15 s (bands at 11 k-points) and 19 s (bands at 24 k-points) on 4 vCPUs (Intel Xeon).", "Our DFT code, r²SCAN+rVV10 single point with density of states (8 atoms, 192 k-points, 1,536-point k-mesh for the density of states): 18 s on 16 vCPUs (Intel Xeon).", "Our DFT code, r²SCAN+rVV10+SOC single point with density of states (8 atoms, 192 k-points, 1,536-point k-mesh for the density of states): 1.8 min on 16 vCPUs (Intel Xeon).", "Our DFT code, r²SCAN+rVV10+SOC single point with band energies (8 atoms, 192 k-points, bands at 12 k-points): 15 s on 16 vCPUs (Intel Xeon).", "Together these used 84 vCPU-minutes."]}}